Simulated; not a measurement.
{"formula": "Ca3Sn2N2", "space_group": "P2_1/m", "property": "relaxed structure and formation energy", "method": {"name": "r²SCAN", "program": "dft", "known_error": "On compounds other than oxides and halides in our tests, it missed measured formation enthalpies by 0.06 eV per atom and volumes by 1.6% on average. Its competing phases and elements may have used any of our builds. Put on one zero, their energies agreed within 0.13 meV per atom in nine of ten, but about one magnetic run in fifty ended in another state."}, "notes": ["The values with spin–orbit coupling rest on a further run, with no atom moved. All the others leave it out.", "The hull is built from a list of measured and predicted phases of these elements, in the same method. Most of those were relaxed by a learned potential and then loosely by DFT, which in a few left the potential's cell as it was.", "The states at the Fermi level are averaged over about 0.1 eV.", "A label such as Ca1 counts that element's sites, in the structure's order.", "The formation energy is relative to fcc Ca, grey Sn and N₂ molecules.", "Our list of phases has no other structure of this formula, so none was compared."], "values": {"formation_energy_eV_per_atom": -0.759, "energy_above_hull_meV_per_atom": 48, "cohesive_energy_eV_per_atom": 3.95, "band_gap_eV": 0.0, "states_at_fermi_level_per_eV_per_atom": 0.17, "unenhanced_sommerfeld_coefficient_mJ_per_K2_per_mol_of_atoms": 0.41, "density_g_per_cm3": 4.26, "volume_Å3_per_atom": 21.46, "magnetic_order": "none", "formation_energy_with_spin_orbit_eV_per_atom": -0.76, "band_gap_with_spin_orbit_eV": 0.0, "states_at_fermi_level_with_spin_orbit_per_eV_per_atom": 0.17, "dimensions_of_bonding": 3, "is_polar": false, "nearest_neighbours_Å": {"Sn–N": 2.11, "Ca–N": 2.33, "Sn–Sn": 2.75}, "neighbours": {"Ca1": "5 N (1 at 2.41, 2 at 2.66 and 2 at 2.70 Å), 3 Sn (2 at 3.18 and 1 at 3.53 Å) and 4 Ca (1 at 3.45, 1 at 3.53 and 2 at 3.54 Å)", "Ca2": "2 N at 2.44 Å (100° apart) and 5 Sn (2 at 3.23, 1 at 3.25 and 2 at 3.28 Å)", "Ca3": "3 N (1 at 2.33 and 2 at 2.46 Å), 2 Ca at 3.22 Å and 4 Sn at 3.26 Å", "Sn1": "2 N at 2.11 and 2.14 Å (94° apart) and 7 Ca at 3.18 to 3.26 Å", "Sn2": "2 Sn at 2.75 Å (85° apart) and 5 Ca (2 at 3.26, 2 at 3.28 and 1 at 3.53 Å) [2 more Ca at 3.96 to 4.08 Å]", "N1 and N2": "1 Sn at 2.11 to 2.14 Å and 5 Ca at 2.33 to 2.70 Å [NSnCa₅ octahedron, uneven bonds, angles 82 to 104°]"}, "lowest_mixture_of_other_formulas": [{"formula": "Ca2SnN2", "space_group": "Cmce", "share_of_atoms": 0.625, "formation_energy_eV_per_atom": -0.824, "structure_is_from": "the Materials Project"}, {"formula": "Ca7Sn3N2", "space_group": "Cmmm", "share_of_atoms": 0.214, "formation_energy_eV_per_atom": -0.953, "structure_is_from": "Alexandria"}, {"formula": "CaSn2", "space_group": "R-3m", "share_of_atoms": 0.161, "formation_energy_eV_per_atom": -0.548, "structure_is_by_analogy": true}], "energy_above_that_mixture_meV_per_atom": 48}, "structure": {"cell": {"a": 9, "b": 3.731, "c": 9.53, "beta": 110.16}, "sites": [["Ca", "2e", 0.0026, 0.25, 0.1586], ["Ca", "2e", 0.651, 0.25, 0.8609], ["Ca", "2e", 0.8445, 0.25, 0.4503], ["Sn", "2e", 0.2851, 0.25, 0.8473], ["Sn", "2e", 0.3852, 0.25, 0.4318], ["N", "2e", 0.0664, 0.25, 0.6686], ["N", "2e", 0.1792, 0.25, 0.0172]], "relaxed_in": "r²SCAN", "before_relaxation": {"source": "a guess, made by putting other elements into a known structure and scaling its cell", "space_group": "P2_1/m", "cell": {"a": 8.905, "b": 3.828, "c": 9.513, "beta": 112.42}, "sites": [["Ca", "2e", 0.0202, 0.25, 0.1701], ["Ca", "2e", 0.6175, 0.25, 0.8522], ["Ca", "2e", 0.8165, 0.25, 0.4442], ["Sn", "2e", 0.258, 0.25, 0.8485], ["Sn", "2e", 0.4155, 0.25, 0.4441], ["N", "2e", 0.0733, 0.25, 0.6784], ["N", "2e", 0.1804, 0.25, 0.0108]]}}, "notes_on_the_results": {"notes": ["DFT reaches this structure both by itself and after a learned potential has taken the relaxation's first steps. No distortion of lower symmetry was looked for, except any that an order of spins or orbitals brings, so the crystal may be unstable against one.", "Through its 5 N, Ca1 shares edges with 6 Ca, and corners with 8 Ca (Ca–N–Ca 99 to 171°). Through its 2 N, Ca2 shares an edge with 1 Ca, and corners with 6 Ca (Ca–N–Ca 99 to 170°). Through its 3 N, Ca3 shares edges with 3 Ca, and corners with 6 Ca (Ca–N–Ca 99 to 171°). That count leaves out Sn.", "No lower state came from starting with parallel or opposed spins.", "Its electrons could fill whole bands, but these overlap the next by at least 1.70 eV."]}, "run_times": {"relaxation_and_ground_state": ["The learned potential PET-MAD, first guess at the structure, which DFT may not use (14 atoms): 17 s on 4 vCPUs (AMD EPYC).", "r²SCAN single point, 6 runs (14 atoms): from 17 s (120 k-points, light settings) to 36 s (40 k-points, spin-polarised) on 4 vCPUs (Intel Xeon), summing to 2.8 min.", "r²SCAN single point, 27 runs: from 6 s (14 atoms, 100 k-points, spin-polarised, light settings) to 64 s (28 atoms, 60 k-points, spin-polarised, light settings) on 16 vCPUs, summing to 8.8 min.", "r²SCAN relaxation, 7 runs (14 atoms): from 10 s (120 k-points, 6 steps) to 76 s (300 k-points, spin-polarised, 6 steps) on 16 vCPUs, summing to 4.2 min.", "r²SCAN single point with band energies (14 atoms, 144 k-points, bands at 234 k-points): 24 s on 16 vCPUs (Intel Xeon).", "r²SCAN single point with density of states (14 atoms, 70 k-points, 560-point k-mesh for the density of states): 11 s on 16 vCPUs (AMD EPYC).", "r²SCAN+SOC single point with density of states (14 atoms, 70 k-points, 560-point k-mesh for the density of states): 49 s on 16 vCPUs (Intel Xeon).", "Together these used 4.0 vCPU-hours."]}}